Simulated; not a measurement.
{"property": "formation energy and charge levels of a defect in a 2D semiconductor or insulator", "host": "monolayer h-BN (honeycomb)", "formula": "BN", "defect": "C on a site of B beside F on a site of N", "symbol": "C_B–F_N", "series": ["Atoms on a site of B, beside F on a site of N, in monolayer h-BN, with what is put in changing", "Monolayers with C on the site of a cation beside F on the site of an anion, with the host changing"], "method": "Plane-wave PAW DFT in our DFT code, on a free-standing monolayer that repeats only in its plane, with no symmetry and no vibrations. r²SCAN+rVV10 made 67 rough relaxations in a cell of 50 sites at one k-point, from different sites, remade bonds, random moves and net spins, and from the lowest neutral shapes among 120 relaxations in a learned potential. The search had no starts from the learned potential PET-MAD. In 3,051 other cases its starts gave a neutral form over 0.1 eV (4% of a typical gap) below the other first starts' in 1.0%, and such a form of another defect in 2.4%. That test covered only neutral states. r²SCAN+rVV10 relaxed the lowest few at each charge in the main cell of 162 sites at Γ, and HSE06, which has no dispersion here, relaxed the lowest few of those, and each charge's shape at the next. r²SCAN+rVV10 also tried HSE06's lowest. rev-vdW-DF2 relaxed only r²SCAN+rVV10's lowest, or failing that HSE06's. Each of these three functionals has its own lattice, which is held. Forces were brought under 0.025 eV/Å. The charges from −2 to +2 were tried. The screened hybrid is a single point on HSE06's structure. It is r²SCAN with a share of exact exchange that follows the sheet's calculated screening, from 18% at short range to 100% at long range. Spin–orbit coupling is only in the values that name it, which are single points with any moment along the normal. Each listed charge's lowest state in the main cell was tested by our DFT code's search for lower electronic states. A charged cell is corrected to a lone defect by our own form of the dielectric-slab correction (after Komsa and others, Phys. Rev. X 4, 031044), with r²SCAN+rVV10's static polarisabilities and the far atoms' potentials.", "lab_check_and_known_error": "This kind missed its lab check for levels, sites and ionisation energies, and passed it for the type of doping. The levels were measured by tunnelling in Mo and W dichalcogenides on substrates, while these sheets are free, and are themselves uncertain by 0.1 to 0.35 eV. With spin–orbit shifts added, HSE06's one-electron levels missed 21 measured depths by 0.30 eV on average (14% of the gap, against a mark of 10%), mostly by being shallower, and ordered 87% of clearly different pairs rightly. Its charge transition levels missed 12 by 0.29 eV (15%), the screened hybrid's by 0.27 (14%), and both ordered only 55% rightly. HSE06 had the measured type of doping in 24 of 26 cases, and the site, shape or spin in 10 of 14, some of them measured on thicker crystals, and two hosts' ionisation energies missed by 3% on average. Before doubtful measurements were set aside those were 25 of 29, 10 of 15 and, for three hosts, 6%. No formation energy was checked against a measurement. In r²SCAN+rVV10, and mostly in Mo and W dichalcogenides, a cell about twice as large moved formation energies and levels by 0.02 eV on average (under 1% of the mean energy or gap), though a shallow carrier's can move by 0.2. In that functional VASP repeated 49 formation energies to 0.02 eV on average (0.7% of their mean size), and 99 levels to under 0.01 eV (0.3% of the gap). In 59 cases from across this kind, a search with three times the starts found an HSE06 state that was over 0.1 eV lower (4% of a typical gap) at 10 of 195 charges, by up to 0.85 eV, though at none in a Mo or W dichalcogenide.", "definitions": "A defect counts as named while its guests stay near their sites and no other atom leaves its own by most of a bond. Other defects of the same atoms, such as swaps, weren't searched in full. Charge transition levels are thermodynamic, between the lowest shapes and spins found at each charge, and include the weakly screened energy of charging a sheet in vacuum. Of the band gaps, only the screened hybrid's and G₀W₀'s have that energy too, so a level just beyond another method's edge (a negative depth) can be inside a free sheet's gap. The screened hybrid's depths can be a few tenths of an eV too large, as its gap is mostly wider than G₀W₀'s and lacks spin–orbit coupling. A substrate or a dielectric would narrow the gap, and make donors and acceptors shallower. A carrier spreads over the cell if its mean weight on the outer half of the atoms is over 60% of that on all. A charge that is only such a carrier isn't counted, and a method that doesn't hold a charge has no value for its levels. A defect that is positive at mid-gap acts as a donor, and one that is negative as an acceptor, while a neutral one may still be a deep trap. There two charges are given where a level lies within 0.1 eV, and a neutral defect's spread carrier counts as given up. The screening length is 2π times the in-plane polarisability. One-electron levels are Kohn–Sham eigenvalues above that method's valence band, aligned by the far atoms with no charge correction. They're among the ten bands on either side of the last filled one, less those that spread over the cell. Without spin or spin–orbit coupling each holds two electrons. HSE06's solid reservoirs have r²SCAN+rVV10's cells, which are scaled to its own minimum unless they hold layers, chains or molecules. In a limit that is rich in one of the host's elements, the monolayer sets the other's, and no further compound is considered. A method in which the monolayer is unstable against its elements has no such limits. Heights count from the bent sheet, and nearest atoms are in Å from the defect's middle, with z along the normal. Moments are Hirshfeld's. A small v is a vacancy.", "notes": ["The bottom of this sheet's conduction band is a weakly bound state near the vacuum level, so depths from it are less sure.", "C_B–F_N(+1) bends or strains the whole cell, so its energy depends on the cell's size.", "C_B–F_N(-1) bends or strains the whole cell, so its energy depends on the cell's size.", "In r²SCAN+rVV10 the level to the charge +2 lies well inside the valence band, and isn't listed.", "At the charge -2, r²SCAN+rVV10 didn't hold a further electron at the defect."], "host_values": {"lattice_constants_Å": {"HSE06": [2.495], "r²SCAN+rVV10": [2.499], "rev-vdW-DF2": [2.509]}, "bonds_in_HSE06_Å": {"B–N": [1.44]}, "band_gap_eV": {"HSE06": 5.67, "screened hybrid": 7.72, "r²SCAN+rVV10": 5.21, "rev-vdW-DF2": 4.36, "r²SCAN+rVV10 with spin–orbit coupling": 5.21, "G₀W₀ from r²SCAN, on HSE06's structure": 7.34}, "valence_band_from_the_vacuum_eV": {"HSE06": -6.57, "screened hybrid": -7.85, "r²SCAN+rVV10": -6.04, "rev-vdW-DF2": -5.97, "r²SCAN+rVV10 with spin–orbit coupling": -6.04}, "static_screening_length_in_r²SCAN+rVV10_Å": 8.6, "formation_energy_eV_per_formula_unit": {"HSE06": -2.67, "r²SCAN+rVV10": -2.69, "rev-vdW-DF2": -2.55}}, "formation_energy_when_neutral_eV": {"caution": "Some of these results are doubtful; see the notes after them.", "from graphite, F₂ gas, α-B and N₂ gas": {"HSE06": 5.68, "r²SCAN+rVV10": 5.59, "rev-vdW-DF2": 5.42}, "on the two limits": "They are lower bounds, since a guest's own compounds with the host's elements may form first, which can raise them by several eV.", "B-rich, with C from graphite and F from F₂ gas": {"HSE06": 3.01, "r²SCAN+rVV10": 2.9, "rev-vdW-DF2": 2.87}, "N-rich, with C from graphite and F from F₂ gas": {"HSE06": 3.01, "r²SCAN+rVV10": 2.9, "rev-vdW-DF2": 2.87}, "notes_on_the_results": {"caution": ["The defect bends or strains the whole cell, so its energies depend on the cell's size, and a substrate would change them."]}}, "energy_to_part_it_into_its_two_neutral_defects_eV": {"HSE06": 0.94, "r²SCAN+rVV10": 1.01, "rev-vdW-DF2": 0.96}, "charge_with_the_Fermi_level_at_mid_gap": {"HSE06": "0", "screened hybrid": "0", "r²SCAN+rVV10": "0", "rev-vdW-DF2": "0"}, "charges_stable_within_the_gap": {"HSE06": [1, 0, -1], "screened hybrid": [1, 0, -1]}, "charge_transition_levels": [{"transition": "(+1/0)", "from_the_vacuum_eV": {"HSE06": -4.35, "screened hybrid": -4.44, "r²SCAN+rVV10": -4.34, "rev-vdW-DF2": -4.46, "r²SCAN+rVV10 with spin–orbit coupling": -4.34}, "above_the_valence_band_eV": {"HSE06": 2.22, "screened hybrid": 3.41, "r²SCAN+rVV10": 1.7, "rev-vdW-DF2": 1.51, "r²SCAN+rVV10 with spin–orbit coupling": 1.7}, "below_the_conduction_band_eV": {"HSE06": 3.45, "screened hybrid": 4.31, "r²SCAN+rVV10": 3.51, "rev-vdW-DF2": 2.85, "r²SCAN+rVV10 with spin–orbit coupling": 3.51}}, {"transition": "(0/-1)", "from_the_vacuum_eV": {"HSE06": -1.74, "screened hybrid": -1.66, "r²SCAN+rVV10": -1.74, "rev-vdW-DF2": -2.16, "r²SCAN+rVV10 with spin–orbit coupling": -1.74}, "above_the_valence_band_eV": {"HSE06": 4.82, "screened hybrid": 6.19, "r²SCAN+rVV10": 4.3, "rev-vdW-DF2": 3.82, "r²SCAN+rVV10 with spin–orbit coupling": 4.3}, "below_the_conduction_band_eV": {"HSE06": 0.84, "screened hybrid": 1.53, "r²SCAN+rVV10": 0.9, "rev-vdW-DF2": 0.55, "r²SCAN+rVV10 with spin–orbit coupling": 0.9}}], "agreement_of_the_methods": "HSE06, r²SCAN+rVV10 and rev-vdW-DF2 agree on the sign of the formation energy from the elements, and span 0.26 eV, or 5% of the largest. HSE06, screened hybrid, r²SCAN+rVV10 and rev-vdW-DF2 agree on its charge at mid-gap. From the vacuum, the 4 functionals' (+1/0) levels span 0.12 eV, or 2% of HSE06's gap. From the vacuum, the 4 functionals' (0/-1) levels span 0.50 eV, or 9% of HSE06's gap.", "states": [{"charge": 1, "method": "HSE06", "net_spin_μB": 0, "structure": "One C lies 0.08 Å along the normal and 0.14 Å sideways from a site of B, with 2 N at 1.34 and 1.38 Å. One F lies 1.56 Å along the normal and 0.74 Å sideways from a site of N, with 1 B at 1.34 Å. From it, that site's other neighbours are 1 B at 2.68 Å. The two sites are 1.44 Å apart. The sheet bends by 0.6 Å across the cell. The C and the F are 2.73 Å apart.", "Bader_charges_e": ["C +0.88", "F -0.86"], "one_electron_levels_in_the_gap_eV": {"HSE06": ["3.40: empty, 38% on C, 34% on B, 27% on N", "4.55: empty, 59% on B, 22% on C, 17% on N", "5.36: empty, 69% on B, 23% on N, 7% on C", "5.61: empty, 73% on B, 25% on N"], "r²SCAN+rVV10 with spin–orbit coupling": ["2.57 (×2): empty", "3.62 (×2): empty", "4.58 (×2): empty", "4.86 (×2): empty", "4.99 (×2): empty", "5.06 (×2): empty", "5.20 (×2): empty"]}, "charge_correction_eV": 0.85, "nearest_atoms": ["C -0.29 -1.05 -0.05", "F 0.45 0.73 -1.99", "N 0.92 -1.70 -0.13", "B 1.27 1.18 -1.03", "N -1.39 -1.82 0.01", "B -1.42 0.93 -0.08", "N -1.32 2.35 -0.16", "N 1.14 2.53 -0.58", "N 2.35 0.37 -0.56", "B -2.69 -1.14 0.04", "B 1.02 -3.22 -0.07", "B 2.27 -1.03 -0.29", "N -2.65 0.28 0.00", "B -1.42 -3.30 0.01", "N -0.18 -3.98 -0.02", "B -0.11 3.18 -0.33"]}, {"charge": 0, "method": "HSE06", "net_spin_μB": 1, "structure": "One C lies 0.08 Å along the normal and 0.31 Å sideways from a site of B, with 2 N at 1.41 and 1.49 Å and 1 B at 1.87 Å. One F lies 1.66 Å along the normal and 0.84 Å sideways from a site of N, with 1 B at 1.33 Å. From it, that site's other neighbours are 1 B at 2.76 Å. The two sites are 1.44 Å apart. The sheet bends by 0.7 Å across the cell. The C and the F are 2.81 Å apart.", "largest_moments_μB": ["C 0.50", "B 0.10", "N 0.08", "N 0.06", "B 0.05"], "Bader_charges_e": ["C +0.31", "F -0.86"], "one_electron_levels_in_the_gap_eV": {"HSE06": ["2.43: up, filled, 40% on C, 31% on N, 27% on B", "4.50: down, empty, 45% on B, 33% on C, 20% on N"], "r²SCAN+rVV10 with spin–orbit coupling": ["2.29: filled", "3.79: empty", "5.15: empty"]}, "nearest_atoms": ["C -0.38 -0.95 0.07", "F 0.55 0.69 2.15", "N 0.92 -1.69 0.16", "B -1.31 0.67 0.10", "B 1.31 1.13 1.14", "N -1.45 -1.86 -0.02", "N -1.28 2.20 0.18", "B 0.99 -3.19 0.09", "B -2.72 -1.23 -0.06", "N 1.16 2.46 0.66", "N 2.37 0.32 0.64", "B 2.24 -1.08 0.35", "B -1.44 -3.30 -0.03", "N -2.65 0.19 -0.01", "N -0.19 -4.00 0.02", "B -0.11 3.06 0.37"]}, {"charge": -1, "method": "HSE06", "net_spin_μB": 0, "structure": "One C lies 0.10 Å along the normal and 0.40 Å sideways from a site of B, with 2 N at 1.45 and 1.56 Å and 1 B at 1.63 Å. One F lies 1.78 Å along the normal and 0.97 Å sideways from a site of N, with 1 B at 1.33 Å. From it, that site's other neighbours are 1 B at 2.93 Å. The two sites are 1.44 Å apart. The sheet bends by 0.7 Å across the cell. The C and the F are 2.97 Å apart.", "Bader_charges_e": ["C -0.23", "F -0.87"], "one_electron_levels_in_the_gap_eV": {"HSE06": ["0.03: filled, 83% on N, 15% on B", "0.50: filled, 85% on N, 14% on B", "3.89: filled, 39% on C, 37% on B, 22% on N"], "r²SCAN+rVV10 with spin–orbit coupling": ["0.05 (×2): filled", "0.15 (×2): filled", "0.50 (×2): filled", "3.70 (×2): filled"]}, "charge_correction_eV": 0.94, "nearest_atoms": ["C -0.44 -0.91 0.05", "F 0.64 0.70 2.30", "B -1.25 0.51 0.06", "N 0.89 -1.71 0.13", "B 1.29 1.08 1.20", "N -1.49 -1.90 -0.03", "N -1.29 2.14 0.16", "B 0.96 -3.20 0.07", "B -2.76 -1.29 -0.07", "N 1.13 2.41 0.70", "N 2.35 0.26 0.67", "B 2.20 -1.13 0.35", "B -1.47 -3.32 -0.04", "N -2.68 0.12 -0.03", "B -0.15 2.99 0.37", "N -0.22 -4.04 0.00"]}], "lowest_neutral_shapes_of_the_search": [{"method": "r²SCAN+rVV10, roughly, in the small cell", "above_the_lowest_eV": 0.0, "net_spin_μB": 1, "structure": "One C lies 0.10 Å along the normal and 0.28 Å sideways from a site of B, with 2 N at 1.41 and 1.50 Å. One F lies 1.62 Å along the normal and 0.85 Å sideways from a site of N, with 1 B at 1.34 Å. From it, that site's other neighbours are 1 B at 2.73 Å. The two sites are 1.44 Å apart. The sheet bends by 0.5 Å across the cell. The C and the F are 2.77 Å apart."}, {"method": "r²SCAN+rVV10, roughly, in the small cell", "above_the_lowest_eV": 1.34, "net_spin_μB": 1, "structure": "One C lies 0.47 Å along the normal and 0.18 Å sideways from a site of B, with 1 F at 1.39 Å and 2 N at 1.40 Å. One F lies 1.81 Å along the normal and 0.26 Å sideways from a site of B, with 1 C at 1.39 Å. A site of N is empty, and around it B–B is 2.06 Å, against 2.50 Å in the perfect sheet. The two sites are 1.45 Å apart. The sheet bends by 0.2 Å across the cell. The C and the F are 1.39 Å apart."}], "run_times": ["r²SCAN+rVV10 single point in our DFT code (50 atoms): 9 s on 4 vCPUs (AMD EPYC).", "r²SCAN+rVV10 rough relaxations of the search, up to eight in turn, in our DFT code, 15 runs (50 atoms): 57 to 2,675 s each on 4 vCPUs (AMD EPYC 9755).", "relaxations with a learned potential, and not DFT (50 atoms): 4 s on one shared H100.", "r²SCAN+rVV10 single point in our DFT code, 5 runs (162 atoms): 28 to 109 s each on 16 vCPUs (AMD EPYC, AMD EPYC 9755, Intel Xeon 6975P-C).", "r²SCAN+rVV10 relaxation in our DFT code, 5 runs (162 atoms): 207 to 3,204 s each on 16 vCPUs (AMD EPYC 9755, Intel Xeon 6975P-C).", "HSE06 single point in our DFT code (162 atoms): 16 s on one H200.", "HSE06 relaxation in our DFT code, 7 runs (162 atoms): 15 to 39 s each on one H100.", "HSE06 search for a lower electronic state in our DFT code, 3 runs (162 atoms): 32 to 70 s each on one H100.", "r²SCAN+rVV10 search for a lower electronic state in our DFT code, 3 runs (162 atoms): 231 to 306 s each on 16 vCPUs (AMD EPYC 9755).", "screened hybrid single point in our DFT code (162 atoms): 33 s on one H200.", "screened hybrid single point with a search for a lower electronic state in our DFT code, 3 runs (162 atoms): 39 to 85 s each on one H100.", "rev-vdW-DF2 single point in our DFT code (162 atoms): 27 s on 16 vCPUs (AMD EPYC).", "rev-vdW-DF2 relaxation with a search for a lower electronic state in our DFT code, 3 runs (162 atoms): 106 to 373 s each on 16 vCPUs (Intel Xeon 6975P-C).", "r²SCAN+rVV10 spin–orbit single point in our DFT code (162 atoms): 14 s on one H200.", "r²SCAN+rVV10 spin–orbit single point with a search for a lower electronic state in our DFT code, 3 runs (162 atoms): 12 to 25 s each on one H100."]}